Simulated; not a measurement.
{"material": "amorphous Dy₀.₈Hf₀.₂O₁.₆ on 4H-SiC", "family": "amorphous insulators on GaN and silicon carbide", "design": {"channel": "4H-SiC", "host": "Dy", "guest": "Hf", "share": 0.2, "nitrogen": 0}, "what": "one periodic stack of partly crystallised Dy₀.₈Hf₀.₂O₁.₆ and 4H-SiC(0001), with two interfaces", "formula": "Dy28Hf7C120H24O68Si120", "method": "Quenched from the melt with the learned potential PET-MAD, and partly relaxed in r²SCAN (our DFT code) with the channel's inner planes held. The barriers use this stack's line-up, HSE06 edges for the channel, and dielectric-dependent PBE0 edges for the vibrating glass. The channel is two mirrored halves, whose backs are capped with hydrogen and face each other across a gap.", "check_against_measurements": {"summary": "Barriers for holes were compared with 18 photoemission values from three groups, mostly of simple oxides on GaN. A change of insulator within one group's values was 0.63 eV off, against 1.03 eV for predicting no change, but among the metal oxides alone it was hardly better than predicting no change. Barriers for electrons failed the same check (1.6 eV off, no better than no change), and oxynitrides, the interface's own dipole and the other properties are unchecked.", "properties": {"barrier for holes": {"bar": "missed, with an error in a change of 0.63 eV, where 0.5 was allowed and predicting no change gives 1.03", "least_change_taken_as_resolved": "0.65 eV"}}, "failed": {"barrier for electrons": "an error in a change of 1.63 eV, against a bar of 0.50 and 1.60 for predicting no change"}}, "known_limit": "Against 12 measured cases on GaN and SiC, ten of this method's conduction edges were within about 0.8 eV, as often high as low. MgO's was about 3 eV too low, and that of an oxide of Al and Ti 1.5 eV too high. So a change in the barrier for electrons between insulators was no better than predicting none. Where our DFT code holds a lanthanide's 4f shell in the core, it uses pslibrary's PAW files with an added f projector. That projector was set by agreement with VASP, so a repeat in VASP isn't wholly independent.", "caveats": ["The learned potential treated Dy as Y. DFT has Dy with its 4f shell in the core, so the edges leave out any 4f levels.", "By our own rule, a cell is partly crystallised if its cations' strongest Bragg peak is over half a perfect crystal's. Glassy ones have 0.15 to 0.4 of it, and some lie between.", "The hybrid's gaps of these glasses can miss those of real films by about 2 eV either way. Silica's is 9.9 eV against a measured 8.9 (Afanas'ev and Stesmans, 2000), and MgO's barriers on GaN are 2.3 eV for holes and 0.1 for electrons, against a measured 1.2 and 2.8 (Supardan and colleagues, 2019)."], "caution": "Some of these results are doubtful; see the notes after them.", "quench_ps": 13.8, "partly_crystallised": true, "strongest_bragg_peak_of_the_cations": 0.543, "barriers_ev": {"electrons": -0.435, "holes": 2.81}, "r2scan_gap_at_one_k_point_ev": 2.013, "largest_force_left_ev_angstrom": 0.289, "structure_from_learned_potential": {"lattice_angstrom": [[9.228, 5.328, 0.0], [-9.228, 5.328, 0.0], [0.0, 0.0, 44.916]], "sites_fractional": [["Si", 0.0031, 0.5002, 0.6106], ["Si", 0.164, 0.8286, 0.6087], ["Si", 0.001, 0.9959, 0.6125], ["Si", 0.1712, 0.3311, 0.6105], ["Si", 0.3343, 0.675, 0.6097], ["Si", 0.3365, 0.1588, 0.6107], ["Si", 0.4992, 0.4989, 0.6104], ["Si", 0.6671, 0.832, 0.6119], ["Si", 0.5115, 0.0035, 0.6096], ["Si", 0.6698, 0.3306, 0.6107], ["Si", 0.8273, 0.6594, 0.6098], ["Si", 0.8413, 0.1724, 0.6119], ["C", 0.1658, 0.6652, 0.5952], ["C", 0.3365, 0.9949, 0.5959], ["C", 0.1683, 0.162, 0.5973], ["C", 0.3341, 0.5026, 0.5971], ["C", 0.5052, 0.8344, 0.5957], ["C", 0.5005, 0.3313, 0.597], ["C", 0.665, 0.6657, 0.5963], ["C", 0.8358, 0.0003, 0.5984], ["C", 0.6748, 0.1693, 0.5958], ["C", 0.8353, 0.4982, 0.5962], ["C", 0.9967, 0.8302, 0.5966], ["C", 0.0054, 0.3343, 0.5964], ["Si", 0.1663, 0.6662, 0.5537], ["Si", 0.334, 0.9992, 0.5541], ["Si", 0.1665, 0.1654, 0.5547], ["Si", 0.3333, 0.5005, 0.5545], ["Si", 0.5012, 0.8335, 0.5541], ["Si", 0.4999, 0.3329, 0.5546], ["Si", 0.6661, 0.6667, 0.5543], ["Si", 0.8337, 0.0001, 0.5552], ["Si", 0.6685, 0.1673, 0.5542], ["Si", 0.8337, 0.4996, 0.5543], ["Si", 0.9991, 0.8331, 0.5543], ["Si", 0.0006, 0.3334, 0.5544], ["C", 0.1667, 0.5, 0.5402], ["C", 0.3333, 0.8333, 0.5402], ["C", 0.1667, 1.0, 0.5402], ["C", 0.3333, 0.3333, 0.5402], ["C", 0.5, 0.6667, 0.5402], ["C", 0.5, 0.1667, 0.5402], ["C", 0.6667, 0.5, 0.5402], ["C", 0.8333, 0.8333, 0.5402], ["C", 0.6667, 1.0, 0.5402], ["C", 0.8333, 0.3333, 0.5402], ["C", 0.0, 0.6667, 0.5402], ["C", 0.0, 0.1667, 0.5402], ["Si", 0.1667, 0.5, 0.498], ["Si", 0.3333, 0.8333, 0.498], ["Si", 0.1667, 1.0, 0.498], ["Si", 0.3333, 0.3333, 0.498], ["Si", 0.5, 0.6667, 0.498], ["Si", 0.5, 0.1667, 0.498], ["Si", 0.6667, 0.5, 0.498], ["Si", 0.8333, 0.8333, 0.498], ["Si", 0.6667, 1.0, 0.498], ["Si", 0.8333, 0.3333, 0.498], ["Si", 0.0, 0.6667, 0.498], ["Si", 0.0, 0.1667, 0.498], ["C", 0.1667, 0.6667, 0.484], ["C", 0.3333, 0.0, 0.484], ["C", 0.1667, 0.1667, 0.484], ["C", 0.3333, 0.5, 0.484], ["C", 0.5, 0.8333, 0.484], ["C", 0.5, 0.3333, 0.484], ["C", 0.6667, 0.6667, 0.484], ["C", 0.8333, 0.0, 0.484], ["C", 0.6667, 0.1667, 0.484], ["C", 0.8333, 0.5, 0.484], ["C", 0.0, 0.8333, 0.484], ["C", 0.0, 0.3333, 0.484], ["Si", 0.1667, 0.6667, 0.4419], ["Si", 0.3333, 0.0, 0.4419], ["Si", 0.1667, 0.1667, 0.4419], ["Si", 0.3333, 0.5, 0.4419], ["Si", 0.5, 0.8333, 0.4419], ["Si", 0.5, 0.3333, 0.4419], ["Si", 0.6667, 0.6667, 0.4419], ["Si", 0.8333, 0.0, 0.4419], ["Si", 0.6667, 0.1667, 0.4419], ["Si", 0.8333, 0.5, 0.4419], ["Si", 0.0, 0.8333, 0.4419], ["Si", 0.0, 0.3333, 0.4419], ["C", 1.0, 0.5, 0.4281], ["C", 0.1667, 0.8333, 0.4281], ["C", 0.0, 0.0, 0.4281], ["C", 0.1667, 0.3333, 0.4281], ["C", 0.3333, 0.6667, 0.4281], ["C", 0.3333, 0.1667, 0.4281], ["C", 0.5, 0.5, 0.4281], ["C", 0.6667, 0.8333, 0.4281], ["C", 0.5, 1.0, 0.4281], ["C", 0.6667, 0.3333, 0.4281], ["C", 0.8333, 0.6667, 0.4281], ["C", 0.8333, 0.1667, 0.4281], ["Si", 1.0, 0.5, 0.3859], ["Si", 0.1667, 0.8333, 0.3859], ["Si", 0.0, 0.0, 0.3859], ["Si", 0.1667, 0.3333, 0.3859], ["Si", 0.3333, 0.6667, 0.3859], ["Si", 0.3333, 0.1667, 0.3859], ["Si", 0.5, 0.5, 0.3859], ["Si", 0.6667, 0.8333, 0.3859], ["Si", 0.5, 1.0, 0.3859], ["Si", 0.6667, 0.3333, 0.3859], ["Si", 0.8333, 0.6667, 0.3859], ["Si", 0.8333, 0.1667, 0.3859], ["C", 0.1667, 0.6667, 0.3719], ["C", 0.3333, 0.0, 0.3719], ["C", 0.1667, 0.1667, 0.3719], ["C", 0.3333, 0.5, 0.3719], ["C", 0.5, 0.8333, 0.3719], ["C", 0.5, 0.3333, 0.3719], ["C", 0.6667, 0.6667, 0.3719], ["C", 0.8333, 0.0, 0.3719], ["C", 0.6667, 0.1667, 0.3719], ["C", 0.8333, 0.5, 0.3719], ["C", 0.0, 0.8333, 0.3719], ["C", 0.0, 0.3333, 0.3719], ["H", 0.1667, 0.6667, 0.348], ["H", 0.3333, 0.0, 0.348], ["H", 0.1667, 0.1667, 0.348], ["H", 0.3333, 0.5, 0.348], ["H", 0.5, 0.8333, 0.348], ["H", 0.5, 0.3333, 0.348], ["H", 0.6667, 0.6667, 0.348], ["H", 0.8333, 0.0, 0.348], ["H", 0.6667, 0.1667, 0.348], ["H", 0.8333, 0.5, 0.348], ["H", 0.0, 0.8333, 0.348], ["H", 0.0, 0.3333, 0.348], ["Si", 0.0005, 0.5119, 0.0003], ["Si", 0.1665, 0.8397, 0.9996], ["Si", 0.004, 0.0083, 0.9993], ["Si", 0.169, 0.3409, 0.9983], ["Si", 0.3329, 0.674, 0.9998], ["Si", 0.3364, 0.173, 0.0005], ["Si", 0.5038, 0.5052, 0.0006], ["Si", 0.6642, 0.8388, 0.9989], ["Si", 0.4974, 0.0026, 0.0007], ["Si", 0.6657, 0.3408, 0.0014], ["Si", 0.8344, 0.6804, 1.0], ["Si", 0.8372, 0.1753, 0.9983], ["C", 0.1675, 0.6737, 0.0144], ["C", 0.3335, 0.0052, 0.0143], ["C", 0.1686, 0.1744, 0.0134], ["C", 0.3343, 0.5054, 0.0129], ["C", 0.4996, 0.8381, 0.0142], ["C", 0.5, 0.3379, 0.0151], ["C", 0.6667, 0.6742, 0.0143], ["C", 0.8349, 0.0068, 0.0124], ["C", 0.6684, 0.1715, 0.0129], ["C", 0.8327, 0.5091, 0.0138], ["C", 0.002, 0.842, 0.0139], ["C", 0.0019, 0.3409, 0.0127], ["Si", 0.1669, 0.6679, 0.056], ["Si", 0.3332, 0.0006, 0.0561], ["Si", 0.1668, 0.1681, 0.0557], ["Si", 0.3331, 0.5007, 0.0556], ["Si", 0.4998, 0.8338, 0.056], ["Si", 0.4998, 0.334, 0.0566], ["Si", 0.6667, 0.6681, 0.056], ["Si", 0.8336, 0.0012, 0.0553], ["Si", 0.6673, 0.1672, 0.0557], ["Si", 0.8333, 0.502, 0.056], ["Si", 0.0003, 0.8349, 0.0559], ["Si", 0.0005, 0.3343, 0.0555], ["C", 0.1667, 0.5, 0.07], ["C", 0.3333, 0.8333, 0.07], ["C", 0.1667, 1.0, 0.07], ["C", 0.3333, 0.3333, 0.07], ["C", 0.5, 0.6667, 0.07], ["C", 0.5, 0.1667, 0.07], ["C", 0.6667, 0.5, 0.07], ["C", 0.8333, 0.8333, 0.07], ["C", 0.6667, 1.0, 0.07], ["C", 0.8333, 0.3333, 0.07], ["C", 0.0, 0.6667, 0.07], ["C", 0.0, 0.1667, 0.07], ["Si", 0.1667, 0.5, 0.1121], ["Si", 0.3333, 0.8333, 0.1121], ["Si", 0.1667, 1.0, 0.1121], ["Si", 0.3333, 0.3333, 0.1121], ["Si", 0.5, 0.6667, 0.1121], ["Si", 0.5, 0.1667, 0.1121], ["Si", 0.6667, 0.5, 0.1121], ["Si", 0.8333, 0.8333, 0.1121], ["Si", 0.6667, 1.0, 0.1121], ["Si", 0.8333, 0.3333, 0.1121], ["Si", 0.0, 0.6667, 0.1121], ["Si", 0.0, 0.1667, 0.1121], ["C", 0.1667, 0.6667, 0.1262], ["C", 0.3333, 0.0, 0.1262], ["C", 0.1667, 0.1667, 0.1262], ["C", 0.3333, 0.5, 0.1262], ["C", 0.5, 0.8333, 0.1262], ["C", 0.5, 0.3333, 0.1262], ["C", 0.6667, 0.6667, 0.1262], ["C", 0.8333, 0.0, 0.1262], ["C", 0.6667, 0.1667, 0.1262], ["C", 0.8333, 0.5, 0.1262], ["C", 0.0, 0.8333, 0.1262], ["C", 0.0, 0.3333, 0.1262], ["Si", 0.1667, 0.6667, 0.1682], ["Si", 0.3333, 0.0, 0.1682], ["Si", 0.1667, 0.1667, 0.1682], ["Si", 0.3333, 0.5, 0.1682], ["Si", 0.5, 0.8333, 0.1682], ["Si", 0.5, 0.3333, 0.1682], ["Si", 0.6667, 0.6667, 0.1682], ["Si", 0.8333, 0.0, 0.1682], ["Si", 0.6667, 0.1667, 0.1682], ["Si", 0.8333, 0.5, 0.1682], ["Si", 0.0, 0.8333, 0.1682], ["Si", 0.0, 0.3333, 0.1682], ["C", 1.0, 0.5, 0.1821], ["C", 0.1667, 0.8333, 0.1821], ["C", 0.0, 0.0, 0.1821], ["C", 0.1667, 0.3333, 0.1821], ["C", 0.3333, 0.6667, 0.1821], ["C", 0.3333, 0.1667, 0.1821], ["C", 0.5, 0.5, 0.1821], ["C", 0.6667, 0.8333, 0.1821], ["C", 0.5, 1.0, 0.1821], ["C", 0.6667, 0.3333, 0.1821], ["C", 0.8333, 0.6667, 0.1821], ["C", 0.8333, 0.1667, 0.1821], ["Si", 1.0, 0.5, 0.2242], ["Si", 0.1667, 0.8333, 0.2242], ["Si", 0.0, 0.0, 0.2242], ["Si", 0.1667, 0.3333, 0.2242], ["Si", 0.3333, 0.6667, 0.2242], ["Si", 0.3333, 0.1667, 0.2242], ["Si", 0.5, 0.5, 0.2242], ["Si", 0.6667, 0.8333, 0.2242], ["Si", 0.5, 1.0, 0.2242], ["Si", 0.6667, 0.3333, 0.2242], ["Si", 0.8333, 0.6667, 0.2242], ["Si", 0.8333, 0.1667, 0.2242], ["C", 0.1667, 0.6667, 0.2383], ["C", 0.3333, 0.0, 0.2383], ["C", 0.1667, 0.1667, 0.2383], ["C", 0.3333, 0.5, 0.2383], ["C", 0.5, 0.8333, 0.2383], ["C", 0.5, 0.3333, 0.2383], ["C", 0.6667, 0.6667, 0.2383], ["C", 0.8333, 0.0, 0.2383], ["C", 0.6667, 0.1667, 0.2383], ["C", 0.8333, 0.5, 0.2383], ["C", 0.0, 0.8333, 0.2383], ["C", 0.0, 0.3333, 0.2383], ["H", 0.1667, 0.6667, 0.2621], ["H", 0.3333, 0.0, 0.2621], ["H", 0.1667, 0.1667, 0.2621], ["H", 0.3333, 0.5, 0.2621], ["H", 0.5, 0.8333, 0.2621], ["H", 0.5, 0.3333, 0.2621], ["H", 0.6667, 0.6667, 0.2621], ["H", 0.8333, 0.0, 0.2621], ["H", 0.6667, 0.1667, 0.2621], ["H", 0.8333, 0.5, 0.2621], ["H", 0.0, 0.8333, 0.2621], ["H", 0.0, 0.3333, 0.2621], ["Hf", 0.5729, 0.9159, 0.7439], ["O", 0.6836, 0.8248, 0.7624], ["O", 0.0586, 0.687, 0.8597], ["Dy", 0.1324, 0.2765, 0.8706], ["Dy", 0.2178, 0.1658, 0.6813], ["Dy", 0.2273, 0.6152, 0.7351], ["Hf", 0.7403, 0.6924, 0.7379], ["O", 0.8756, 0.2966, 0.7702], ["O", 0.0657, 0.6711, 0.755], ["O", 0.8159, 0.5846, 0.7086], ["O", 0.7838, 0.208, 0.8546], ["O", 0.7567, 0.05, 0.7224], ["O", 0.6978, 0.8949, 0.8868], ["O", 0.5789, 0.5997, 0.9094], ["O", 0.2086, 0.6618, 0.8147], ["O", 0.415, 0.8319, 0.8521], ["Dy", 0.9926, 0.2146, 0.7455], ["Dy", 0.4363, 0.1887, 0.8695], ["O", 0.9983, 0.5244, 0.9642], ["O", 0.3332, 0.6813, 0.9634], ["O", 0.4283, 0.8228, 0.7089], ["Dy", 0.7112, 0.5293, 0.9343], ["O", 0.8334, 0.702, 0.9637], ["Dy", 0.0951, 0.9094, 0.7454], ["O", 0.249, 0.0194, 0.9065], ["Dy", 0.1991, 0.1388, 0.8003], ["Hf", 0.0557, 0.3799, 0.6755], ["O", 0.2759, 0.4845, 0.8469], ["Dy", 0.9747, 0.7754, 0.6763], ["O", 0.013, 0.499, 0.647], ["Dy", 0.0192, 0.695, 0.8073], ["O", 0.2501, 0.5119, 0.6945], ["O", 0.0536, 0.4309, 0.8832], ["O", 0.5511, 0.6075, 0.7167], ["Dy", 0.6185, 0.4641, 0.8091], ["O", 0.5324, 0.0708, 0.8965], ["Dy", 0.3487, 0.9151, 0.6713], ["O", 0.3348, 0.1344, 0.6466], ["O", 0.5061, 0.1197, 0.831], ["Dy", 0.8643, 0.4675, 0.746], ["O", 0.5573, 0.0511, 0.7716], ["O", 0.6213, 0.4257, 0.8603], ["Dy", 0.3551, 0.5656, 0.8014], ["O", 0.2153, 0.1354, 0.85], ["Hf", 0.7973, 0.8752, 0.8023], ["Dy", 0.4019, 0.3817, 0.7436], ["Dy", 0.6285, 0.4464, 0.6765], ["O", 0.177, 0.3235, 0.6472], ["O", 0.1913, 0.1509, 0.7493], ["Dy", 0.6771, 0.6845, 0.8679], ["O", 0.808, 0.6431, 0.6461], ["O", 0.3358, 0.1752, 0.9641], ["O", 0.234, 0.4432, 0.7601], ["O", 0.3907, 0.3579, 0.7959], ["Dy", 0.6539, 0.1764, 0.9376], ["O", 0.8944, 0.8244, 0.8365], ["O", 0.8624, 0.7393, 0.8997], ["O", 0.2776, 0.323, 0.9074], ["O", 0.6646, 0.8294, 0.6492], ["Hf", 0.6187, 0.9958, 0.8639], ["O", 0.6508, 0.4837, 0.7592], ["Hf", 0.2247, 0.6361, 0.8624], ["O", 0.2936, 0.673, 0.9052], ["Dy", 0.8503, 0.4333, 0.866], ["Dy", 0.009, 0.3922, 0.9333], ["O", 0.5322, 0.013, 0.6453], ["O", 0.1687, 0.8443, 0.9637], ["O", 0.8295, 0.4665, 0.8135], ["Dy", 0.0512, 0.8964, 0.8748], ["O", 0.0138, 0.0196, 0.962], ["O", 0.8848, 0.765, 0.7755], ["O", 0.9932, 0.4176, 0.7164], ["Dy", 0.4616, 0.6552, 0.6757], ["Dy", 0.3864, 0.5474, 0.9329], ["O", 0.4987, 0.5052, 0.6473], ["O", 0.0343, 0.1945, 0.6976], ["O", 0.1878, 0.9394, 0.7011], ["O", 0.8431, 0.1903, 0.9604], ["O", 0.6048, 0.6576, 0.8182], ["Hf", 0.1897, 0.1404, 0.933], ["O", 0.6721, 0.3281, 0.6465], ["O", 0.6814, 0.966, 0.8205], ["O", 0.9668, 0.074, 0.7917], ["Dy", 0.8227, 0.8845, 0.9304], ["O", 0.6613, 0.8438, 0.9628], ["O", 0.7993, 0.3839, 0.9134], ["Dy", 0.7309, 0.1922, 0.8055], ["O", 0.4008, 0.7532, 0.7699], ["O", 0.151, 0.8169, 0.6452], ["Dy", 0.3869, 0.9035, 0.8049], ["O", 0.1974, 0.9327, 0.7933], ["O", 0.9982, 0.9834, 0.6503], ["Dy", 0.3193, 0.8573, 0.9326], ["O", 0.4274, 0.3013, 0.7021], ["O", 0.8667, 0.189, 0.6487], ["O", 0.6562, 0.3418, 0.9649], ["O", 0.0156, 0.0682, 0.9019], ["O", 0.5147, 0.5028, 0.9645], ["O", 0.4913, 1.0, 0.9638], ["Dy", 0.8266, 0.0117, 0.6791], ["O", 0.3372, 0.7066, 0.6455], ["O", 0.1702, 0.3437, 0.9605], ["O", 0.897, 0.8654, 0.7139]]}, "structure_after_r2scan": {"lattice_angstrom": [[9.228, 5.328, 0.0], [-9.228, 5.328, 0.0], [0.0, 0.0, 44.916]], "sites_fractional": [["Si", 0.0006, 0.497, 0.6114], ["Si", 0.1632, 0.8271, 0.6088], ["Si", 0.9989, 0.9906, 0.612], ["Si", 0.1681, 0.3268, 0.6104], ["Si", 0.3319, 0.6695, 0.6096], ["Si", 0.3354, 0.1603, 0.61], ["Si", 0.4977, 0.4939, 0.6097], ["Si", 0.6613, 0.8261, 0.6114], ["Si", 0.5056, 0.0003, 0.6099], ["Si", 0.6689, 0.3275, 0.61], ["Si", 0.8242, 0.6563, 0.6097], ["Si", 0.8367, 0.1661, 0.6119], ["C", 0.1639, 0.6621, 0.5957], ["C", 0.3336, 0.9942, 0.596], ["C", 0.1657, 0.1592, 0.597], ["C", 0.3322, 0.4985, 0.5971], ["C", 0.5009, 0.8315, 0.5958], ["C", 0.5006, 0.3293, 0.5962], ["C", 0.6624, 0.6623, 0.596], ["C", 0.8325, 0.9953, 0.5987], ["C", 0.6712, 0.1643, 0.5959], ["C", 0.8343, 0.4959, 0.5963], ["C", 0.9951, 0.8263, 0.5965], ["C", 0.0018, 0.3308, 0.5971], ["Si", 0.1659, 0.6655, 0.5539], ["Si", 0.3335, 0.9989, 0.5541], ["Si", 0.1659, 0.1648, 0.5545], ["Si", 0.333, 0.4999, 0.5544], ["Si", 0.5004, 0.8331, 0.5541], ["Si", 0.5002, 0.3327, 0.5542], ["Si", 0.6656, 0.6661, 0.5541], ["Si", 0.8331, 0.9992, 0.5551], ["Si", 0.668, 0.1663, 0.5542], ["Si", 0.8339, 0.4993, 0.5543], ["Si", 0.9988, 0.8322, 0.5543], ["Si", 0.9999, 0.3329, 0.5546], ["C", 0.1667, 0.5, 0.5402], ["C", 0.3333, 0.8333, 0.5402], ["C", 0.1667, 1.0, 0.5402], ["C", 0.3333, 0.3333, 0.5402], ["C", 0.5, 0.6667, 0.5402], ["C", 0.5, 0.1667, 0.5402], ["C", 0.6667, 0.5, 0.5402], ["C", 0.8333, 0.8333, 0.5402], ["C", 0.6667, 1.0, 0.5402], ["C", 0.8333, 0.3333, 0.5402], ["C", 0.0, 0.6667, 0.5402], ["C", 0.0, 0.1667, 0.5402], ["Si", 0.1667, 0.5, 0.498], ["Si", 0.3333, 0.8333, 0.498], ["Si", 0.1667, 1.0, 0.498], ["Si", 0.3333, 0.3333, 0.498], ["Si", 0.5, 0.6667, 0.498], ["Si", 0.5, 0.1667, 0.498], ["Si", 0.6667, 0.5, 0.498], ["Si", 0.8333, 0.8333, 0.498], ["Si", 0.6667, 1.0, 0.498], ["Si", 0.8333, 0.3333, 0.498], ["Si", 0.0, 0.6667, 0.498], ["Si", 0.0, 0.1667, 0.498], ["C", 0.1667, 0.6667, 0.484], ["C", 0.3333, 0.0, 0.484], ["C", 0.1667, 0.1667, 0.484], ["C", 0.3333, 0.5, 0.484], ["C", 0.5, 0.8333, 0.484], ["C", 0.5, 0.3333, 0.484], ["C", 0.6667, 0.6667, 0.484], ["C", 0.8333, 0.0, 0.484], ["C", 0.6667, 0.1667, 0.484], ["C", 0.8333, 0.5, 0.484], ["C", 0.0, 0.8333, 0.484], ["C", 0.0, 0.3333, 0.484], ["Si", 0.1667, 0.6667, 0.4419], ["Si", 0.3333, 0.0, 0.4419], ["Si", 0.1667, 0.1667, 0.4419], ["Si", 0.3333, 0.5, 0.4419], ["Si", 0.5, 0.8333, 0.4419], ["Si", 0.5, 0.3333, 0.4419], ["Si", 0.6667, 0.6667, 0.4419], ["Si", 0.8333, 0.0, 0.4419], ["Si", 0.6667, 0.1667, 0.4419], ["Si", 0.8333, 0.5, 0.4419], ["Si", 0.0, 0.8333, 0.4419], ["Si", 0.0, 0.3333, 0.4419], ["C", 1.0, 0.5, 0.4281], ["C", 0.1667, 0.8333, 0.4281], ["C", 0.0, 0.0, 0.4281], ["C", 0.1667, 0.3333, 0.4281], ["C", 0.3333, 0.6667, 0.4281], ["C", 0.3333, 0.1667, 0.4281], ["C", 0.5, 0.5, 0.4281], ["C", 0.6667, 0.8333, 0.4281], ["C", 0.5, 1.0, 0.4281], ["C", 0.6667, 0.3333, 0.4281], ["C", 0.8333, 0.6667, 0.4281], ["C", 0.8333, 0.1667, 0.4281], ["Si", 1.0, 0.5, 0.3859], ["Si", 0.1667, 0.8333, 0.3859], ["Si", 0.0, 0.0, 0.3859], ["Si", 0.1667, 0.3333, 0.3859], ["Si", 0.3333, 0.6667, 0.3859], ["Si", 0.3333, 0.1667, 0.3859], ["Si", 0.5, 0.5, 0.3859], ["Si", 0.6667, 0.8333, 0.3859], ["Si", 0.5, 1.0, 0.3859], ["Si", 0.6667, 0.3333, 0.3859], ["Si", 0.8333, 0.6667, 0.3859], ["Si", 0.8333, 0.1667, 0.3859], ["C", 0.1667, 0.6667, 0.3719], ["C", 0.3333, 0.0, 0.3719], ["C", 0.1667, 0.1667, 0.3719], ["C", 0.3333, 0.5, 0.3719], ["C", 0.5, 0.8333, 0.3719], ["C", 0.5, 0.3333, 0.3719], ["C", 0.6667, 0.6667, 0.3719], ["C", 0.8333, 0.0, 0.3719], ["C", 0.6667, 0.1667, 0.3719], ["C", 0.8333, 0.5, 0.3719], ["C", 0.0, 0.8333, 0.3719], ["C", 0.0, 0.3333, 0.3719], ["H", 0.1667, 0.6667, 0.348], ["H", 0.3333, 0.0, 0.348], ["H", 0.1667, 0.1667, 0.348], ["H", 0.3333, 0.5, 0.348], ["H", 0.5, 0.8333, 0.348], ["H", 0.5, 0.3333, 0.348], ["H", 0.6667, 0.6667, 0.348], ["H", 0.8333, 0.0, 0.348], ["H", 0.6667, 0.1667, 0.348], ["H", 0.8333, 0.5, 0.348], ["H", 0.0, 0.8333, 0.348], ["H", 0.0, 0.3333, 0.348], ["Si", 0.9995, 0.5108, 0.9994], ["Si", 0.1674, 0.8413, 0.9986], ["Si", 0.001, 0.0042, 0.9997], ["Si", 0.1666, 0.3398, 0.9989], ["Si", 0.3352, 0.6695, 0.9997], ["Si", 0.3351, 0.1723, 0.0005], ["Si", 0.5048, 0.5038, 0.0011], ["Si", 0.6649, 0.8392, 0.999], ["Si", 0.4949, 0.9982, 0.0008], ["Si", 0.6633, 0.3338, 0.0012], ["Si", 0.8318, 0.6749, 0.9995], ["Si", 0.8385, 0.1738, 0.9988], ["C", 0.1686, 0.6737, 0.013], ["C", 0.3326, 0.0044, 0.0142], ["C", 0.1664, 0.1718, 0.0131], ["C", 0.3347, 0.5024, 0.0135], ["C", 0.4992, 0.8355, 0.0143], ["C", 0.5, 0.3357, 0.0151], ["C", 0.6672, 0.6737, 0.0142], ["C", 0.835, 0.0054, 0.0129], ["C", 0.6671, 0.1668, 0.0131], ["C", 0.8306, 0.505, 0.0133], ["C", 0.0007, 0.8377, 0.0134], ["C", 0.001, 0.3411, 0.0131], ["Si", 0.1672, 0.6683, 0.0555], ["Si", 0.3329, 0.0003, 0.056], ["Si", 0.1664, 0.1676, 0.0557], ["Si", 0.3334, 0.5002, 0.0558], ["Si", 0.4998, 0.8332, 0.0561], ["Si", 0.4998, 0.3335, 0.0565], ["Si", 0.6668, 0.6681, 0.056], ["Si", 0.8336, 0.001, 0.0555], ["Si", 0.6669, 0.1662, 0.0558], ["Si", 0.8327, 0.5011, 0.0558], ["Si", 0.0002, 0.8339, 0.0557], ["Si", 0.0001, 0.3346, 0.0556], ["C", 0.1667, 0.5, 0.07], ["C", 0.3333, 0.8333, 0.07], ["C", 0.1667, 1.0, 0.07], ["C", 0.3333, 0.3333, 0.07], ["C", 0.5, 0.6667, 0.07], ["C", 0.5, 0.1667, 0.07], ["C", 0.6667, 0.5, 0.07], ["C", 0.8333, 0.8333, 0.07], ["C", 0.6667, 1.0, 0.07], ["C", 0.8333, 0.3333, 0.07], ["C", 0.0, 0.6667, 0.07], ["C", 0.0, 0.1667, 0.07], ["Si", 0.1667, 0.5, 0.1121], ["Si", 0.3333, 0.8333, 0.1121], ["Si", 0.1667, 1.0, 0.1121], ["Si", 0.3333, 0.3333, 0.1121], ["Si", 0.5, 0.6667, 0.1121], ["Si", 0.5, 0.1667, 0.1121], ["Si", 0.6667, 0.5, 0.1121], ["Si", 0.8333, 0.8333, 0.1121], ["Si", 0.6667, 1.0, 0.1121], ["Si", 0.8333, 0.3333, 0.1121], ["Si", 0.0, 0.6667, 0.1121], ["Si", 0.0, 0.1667, 0.1121], ["C", 0.1667, 0.6667, 0.1262], ["C", 0.3333, 0.0, 0.1262], ["C", 0.1667, 0.1667, 0.1262], ["C", 0.3333, 0.5, 0.1262], ["C", 0.5, 0.8333, 0.1262], ["C", 0.5, 0.3333, 0.1262], ["C", 0.6667, 0.6667, 0.1262], ["C", 0.8333, 0.0, 0.1262], ["C", 0.6667, 0.1667, 0.1262], ["C", 0.8333, 0.5, 0.1262], ["C", 0.0, 0.8333, 0.1262], ["C", 0.0, 0.3333, 0.1262], ["Si", 0.1667, 0.6667, 0.1682], ["Si", 0.3333, 0.0, 0.1682], ["Si", 0.1667, 0.1667, 0.1682], ["Si", 0.3333, 0.5, 0.1682], ["Si", 0.5, 0.8333, 0.1682], ["Si", 0.5, 0.3333, 0.1682], ["Si", 0.6667, 0.6667, 0.1682], ["Si", 0.8333, 0.0, 0.1682], ["Si", 0.6667, 0.1667, 0.1682], ["Si", 0.8333, 0.5, 0.1682], ["Si", 0.0, 0.8333, 0.1682], ["Si", 0.0, 0.3333, 0.1682], ["C", 1.0, 0.5, 0.1821], ["C", 0.1667, 0.8333, 0.1821], ["C", 0.0, 0.0, 0.1821], ["C", 0.1667, 0.3333, 0.1821], ["C", 0.3333, 0.6667, 0.1821], ["C", 0.3333, 0.1667, 0.1821], ["C", 0.5, 0.5, 0.1821], ["C", 0.6667, 0.8333, 0.1821], ["C", 0.5, 1.0, 0.1821], ["C", 0.6667, 0.3333, 0.1821], ["C", 0.8333, 0.6667, 0.1821], ["C", 0.8333, 0.1667, 0.1821], ["Si", 1.0, 0.5, 0.2242], ["Si", 0.1667, 0.8333, 0.2242], ["Si", 0.0, 0.0, 0.2242], ["Si", 0.1667, 0.3333, 0.2242], ["Si", 0.3333, 0.6667, 0.2242], ["Si", 0.3333, 0.1667, 0.2242], ["Si", 0.5, 0.5, 0.2242], ["Si", 0.6667, 0.8333, 0.2242], ["Si", 0.5, 1.0, 0.2242], ["Si", 0.6667, 0.3333, 0.2242], ["Si", 0.8333, 0.6667, 0.2242], ["Si", 0.8333, 0.1667, 0.2242], ["C", 0.1667, 0.6667, 0.2383], ["C", 0.3333, 0.0, 0.2383], ["C", 0.1667, 0.1667, 0.2383], ["C", 0.3333, 0.5, 0.2383], ["C", 0.5, 0.8333, 0.2383], ["C", 0.5, 0.3333, 0.2383], ["C", 0.6667, 0.6667, 0.2383], ["C", 0.8333, 0.0, 0.2383], ["C", 0.6667, 0.1667, 0.2383], ["C", 0.8333, 0.5, 0.2383], ["C", 0.0, 0.8333, 0.2383], ["C", 0.0, 0.3333, 0.2383], ["H", 0.1667, 0.6667, 0.2621], ["H", 0.3333, 0.0, 0.2621], ["H", 0.1667, 0.1667, 0.2621], ["H", 0.3333, 0.5, 0.2621], ["H", 0.5, 0.8333, 0.2621], ["H", 0.5, 0.3333, 0.2621], ["H", 0.6667, 0.6667, 0.2621], ["H", 0.8333, 0.0, 0.2621], ["H", 0.6667, 0.1667, 0.2621], ["H", 0.8333, 0.5, 0.2621], ["H", 0.0, 0.8333, 0.2621], ["H", 0.0, 0.3333, 0.2621], ["Hf", 0.5627, 0.8721, 0.7447], ["O", 0.669, 0.7756, 0.762], ["O", 0.0325, 0.6264, 0.8595], ["Dy", 0.117, 0.2188, 0.874], ["Dy", 0.1964, 0.116, 0.6809], ["Dy", 0.213, 0.5727, 0.7367], ["Hf", 0.7238, 0.6427, 0.737], ["O", 0.8542, 0.2434, 0.7696], ["O", 0.0479, 0.6225, 0.7562], ["O", 0.7951, 0.5322, 0.7081], ["O", 0.7669, 0.1542, 0.8548], ["O", 0.746, 0.0033, 0.7224], ["O", 0.6752, 0.8426, 0.888], ["O", 0.5432, 0.5239, 0.9068], ["O", 0.1912, 0.6084, 0.8156], ["O", 0.3924, 0.7752, 0.8551], ["Dy", 0.981, 0.1746, 0.7446], ["Dy", 0.419, 0.1362, 0.8697], ["O", 0.9957, 0.527, 0.9633], ["O", 0.3405, 0.6681, 0.9632], ["O", 0.4203, 0.7866, 0.7105], ["Dy", 0.7035, 0.503, 0.9342], ["O", 0.8265, 0.6883, 0.9628], ["Dy", 0.0779, 0.863, 0.7456], ["O", 0.2387, 0.9579, 0.9039], ["Dy", 0.1752, 0.0859, 0.8014], ["Hf", 0.0436, 0.3568, 0.6749], ["O", 0.2603, 0.4315, 0.8484], ["Dy", 0.9651, 0.7218, 0.6769], ["O", 0.0084, 0.4948, 0.6486], ["Dy", 0.0003, 0.6458, 0.8075], ["O", 0.2367, 0.4946, 0.6939], ["O", 0.0304, 0.3727, 0.8818], ["O", 0.5347, 0.5587, 0.7153], ["Dy", 0.5994, 0.413, 0.8095], ["O", 0.5246, 0.0282, 0.8982], ["Dy", 0.3441, 0.8792, 0.6728], ["O", 0.3408, 0.1524, 0.646], ["O", 0.4904, 0.0576, 0.8331], ["Dy", 0.8453, 0.4193, 0.7471], ["O", 0.5408, 0.0015, 0.7729], ["O", 0.6009, 0.3645, 0.8584], ["Dy", 0.3371, 0.5119, 0.8028], ["O", 0.1969, 0.0823, 0.8506], ["Hf", 0.7774, 0.8212, 0.8024], ["Dy", 0.3843, 0.3333, 0.7443], ["Dy", 0.5949, 0.4033, 0.6766], ["O", 0.1694, 0.3155, 0.6469], ["O", 0.1683, 0.1014, 0.7505], ["Dy", 0.6526, 0.6375, 0.8687], ["O", 0.7997, 0.6378, 0.6459], ["O", 0.3317, 0.1726, 0.964], ["O", 0.2165, 0.3951, 0.7602], ["O", 0.3709, 0.3032, 0.7962], ["Dy", 0.6555, 0.1539, 0.9384], ["O", 0.8777, 0.7687, 0.8357], ["O", 0.8363, 0.6916, 0.8996], ["O", 0.2559, 0.2573, 0.9106], ["O", 0.6503, 0.8159, 0.6487], ["Hf", 0.5984, 0.9467, 0.8649], ["O", 0.6285, 0.4361, 0.7591], ["Hf", 0.2006, 0.577, 0.8633], ["O", 0.2455, 0.6054, 0.9083], ["Dy", 0.8294, 0.3805, 0.8651], ["Dy", 0.0121, 0.3921, 0.933], ["O", 0.5172, 0.0065, 0.6459], ["O", 0.1753, 0.8616, 0.9616], ["O", 0.8117, 0.4151, 0.8117], ["Dy", 0.0312, 0.8387, 0.8744], ["O", 0.0051, 0.0035, 0.9623], ["O", 0.8664, 0.7138, 0.7751], ["O", 0.9798, 0.3779, 0.7175], ["Dy", 0.452, 0.6294, 0.6756], ["Dy", 0.3638, 0.4949, 0.9341], ["O", 0.4938, 0.4903, 0.6467], ["O", 0.0279, 0.1687, 0.6969], ["O", 0.1765, 0.8974, 0.7021], ["O", 0.8487, 0.1892, 0.9612], ["O", 0.5839, 0.6049, 0.818], ["Hf", 0.1796, 0.0646, 0.9342], ["O", 0.6748, 0.3214, 0.6457], ["O", 0.657, 0.907, 0.8213], ["O", 0.9436, 0.0225, 0.793], ["Dy", 0.8147, 0.8543, 0.9312], ["O", 0.6665, 0.8514, 0.9629], ["O", 0.7908, 0.3599, 0.9129], ["Dy", 0.7166, 0.137, 0.806], ["O", 0.3898, 0.7039, 0.7712], ["O", 0.1534, 0.8172, 0.6454], ["Dy", 0.3698, 0.8488, 0.8063], ["O", 0.1815, 0.8833, 0.7941], ["O", 0.9951, 0.972, 0.6497], ["Dy", 0.3194, 0.8232, 0.9331], ["O", 0.4062, 0.2493, 0.7037], ["O", 0.8589, 0.1752, 0.6492], ["O", 0.6504, 0.3209, 0.9647], ["O", 0.0051, 0.0058, 0.9018], ["O", 0.5189, 0.5001, 0.965], ["O", 0.4821, 0.9864, 0.964], ["Dy", 0.8208, 0.988, 0.6769], ["O", 0.3337, 0.6933, 0.646], ["O", 0.164, 0.3503, 0.962], ["O", 0.8865, 0.8154, 0.7136]]}, "definitions": "The barrier for holes is the channel's valence edge less the insulator's, and that for electrons is the insulator's conduction edge less the channel's. By our own rule, the glass's valence edge passes over one filled level for every 20 anions, which in oxides usually puts it 0.2 to 0.7 eV under the highest, and with nitrogen can put it further. Its conduction edge passes over up to as many empty levels that are spread over fewer than ten atoms.", "notes_on_the_results": {"caveats": ["Half or more of this design's stacks partly crystallised, so its mean barriers aren't those of a wholly amorphous insulator."]}, "run_times": ["r²SCAN and HSE06 on the channel's crystal in our DFT code (8 atoms): 8 s on 16 vCPUs (Intel Xeon).", "melt, quench and vibrations of the glass with PET-MAD, 6 runs (104 atoms): 1,430 to 1,929 s each on 4 vCPUs (AMD EPYC).", "r²SCAN relaxation of the glass in our DFT code, 6 runs (104 atoms): 166 to 786 s each on 16 vCPUs (AMD EPYC, Intel Xeon).", "levels of the glass in our DFT code, once with HSE06 and twice with dielectric-dependent PBE0, 6 runs (104 atoms): 301 to 602 s each on 16 vCPUs (AMD EPYC, Intel Xeon).", "melt and quench of the insulator on the channel with PET-MAD, 10 runs (271 atoms): 616 to 1,399 s each on 16 vCPUs (AMD EPYC, Intel Xeon).", "r²SCAN relaxation of the stack in our DFT code, 10 runs (367 atoms): 161 to 451 s each on 16 vCPUs (AMD EPYC)."]}